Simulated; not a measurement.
{"reaction": "[Ru(H₂O)₆]²⁺ + C₃H₂O₄²⁻ ⇌ [Ru(C₃H₂O₄)(H₂O)₄] + 2 H₂O", "what": "Binding of C₃H₂O₄²⁻, to give Ru(II) with 1 × malonate, at a net charge of 0", "ligand": {"name": "malonate", "as_a_neutral_molecule": "C₃H₄O₄", "SMILES_without_its_movable_protons,_and_with_its_donors_numbered": "[O-:1]C(=[O:2])CC([O-:3])=[O:4]"}, "about": "An equilibrium in water at 25 °C and infinite dilution, of the sort that decides what wet etches, cleans and polishes dissolve and keep in solution. A complex here has one central atom, and is given in its lowest form found, with whatever number of bound waters that has. Ions and ligands are crossed to fill series, so many of these species would really precipitate, polymerise or react further, or form too slowly to be seen, and none of that is considered.", "series": ["Binding of C₃H₂O₄²⁻, to give M(II) with 1 × malonate, at a net charge of 0", "Binding of L, with a charge of −2, to give Ru(II) with 1 × L, at a net charge of 0", "Binding of C₃H₂O₄²⁻, to give Ru(II) with n × malonate, at a net charge of +2 − 2n"], "method": {"solvent": "There are two models of the water, both inside a continuum. The fuller one gives each solute 12 explicit outer waters, beyond any that are bound to its centre. The other has no outer waters. The continuum has no hydrogen bonds, and hydrates small or highly charged ions too weakly, so without outer waters a reaction that neutralises charge is often too favourable by many powers of ten.", "structures": "The learned potential OrbMol-v2, with a cheap continuum and corrections from DFT, searched the number of bound waters, the donors, the protons' places, the shape and the conformation. The lowest forms were then relaxed in B3LYP-D4 by PySCF, in C-PCM water with SMD's radii, with def2-SVP on H to F, def2-TZVP on heavier atoms (less the main groups' f functions), and diffuse functions on N, chalcogens and halogens. They were ranked by their free energy in ωB97M-V, the main method, less 8 kJ/mol for each bound water, which is our estimate of its gain from outer waters. The lowest was given outer waters, as were any close second and any likely form with one or two more bound waters, which may last only among outer ones. The lowest of those was then taken, by that method and the potential's vibrations, or by DFT's own where those were in doubt. It's used in every method. The model with no outer waters uses the form from which that cluster was begun, which needn't be its own lowest. Except under its clusters, a species is described below as it is with no outer waters.", "outer_waters": "The learned potential searched about 250 arrangements of the outer waters on that form, and B3LYP-D4 relaxed the whole of the likeliest cluster in which the solute keeps its protons and ligands. Its vibrations are from one-sided differences of DFT's forces, less the potential's estimate of their anharmonic error. A solute X has the chemical potential of X(H₂O)₁₂, less that of (H₂O)₁₂ at a twelfth of the liquid's concentration. One minimum so stands for the liquid's many arrangements. Bound waters may come off as it relaxes, which leaves more than 12 outer ones, and those further ones are subtracted at water's own chemical potential. The solute's conformation isn't searched again among the waters, so it may keep an inner hydrogen bond that they would really open. A free ligand, or an ion with only water's ligands, usually has the mean of two or three independent searches. Any CCSD(T) value with outer waters is ωB97M-V's, plus what CCSD(T) changes in the reaction without them, in which each proton is for this counted as H₃O⁺ less H₂O. There is none if a species has another form among the waters.", "free_energies": "All methods share the terms for nuclear motion: a rigid rotor with B3LYP-D4's unscaled harmonic vibrations, from differences of its forces, with Grimme's free-rotor entropy for modes under about 100 cm⁻¹. Small imaginary wavenumbers, which waters' nearly free turns often give, count as real. The terms include the spin's multiplicity and the symmetry number, which for a complex and its clusters is that of its donors on the nearest ideal polyhedron, halved if it's chiral and its ligand isn't. A linear complex has the whole molecule's, if that is larger. Other forms, conformers and orbital degeneracy aren't counted. Solutes are at 1 mol/L, and water is the pure liquid.", "energies": "Final energies are single points by PySCF, in the def2-TZVPD basis with density fitting, in SMD's continuum of water at 25 °C, with SMD18's radii for Br and I and at least 2 Å for each metal. Elements past Kr have def2's scalar-relativistic core potentials, and there is no other relativity, no spin–orbit coupling and no counterpoise correction. The second continuum is C-PCM, with 1.2 times the van der Waals radii (1.32 Å for H, and at least 2.4 Å for metals) and no surface tensions. The values in a vacuum are on the same structures. There most ions with two or more negative charges don't bind their last electrons, which only the basis holds in. CCSD(T) is a composite estimate of its basis limit in a vacuum, with ωB97M-V's solvation energy added: Hartree–Fock in quadruple zeta, MP2's correlation extrapolated from triple and quadruple zeta (both by PySCF), and Psi4's DLPNO-CCSD(T) less its local MP2 in triple zeta, with its normal cut-offs, but for a tight one on pairs and looser ones on triples. The bases are jun-cc-pV(n+d)Z for H, B to F and Al to Cl, cc-pwCVnZ for the d block, and aug-cc-pwCVnZ less its highest diffuse shell for the heavier p block, with core potentials from Cu on. The d block's outer cores and the heavier p block's d shells are correlated, and other cores are frozen. On 14 small reactions of ours, the local approximation was 0.014 eV (0.6% of their mean size) from canonical CCSD(T) on average, and at most 0.04 eV (3%), and bound every complex a little too weakly.", "water": "With outer waters, a water molecule's chemical potential is the step from (H₂O)₁₂ to (H₂O)₁₃, by the means of about 16 searches of each. Without them, it's that of one molecule in the continuum, at 55.34 mol/L.", "properties": "Charges, spins and Wiberg's bond orders are of ωB97M-V's orbitals in SMD, in intrinsic atomic orbitals that are built on the free atoms' Hartree–Fock orbitals. The frontier levels are that calculation's too, where the lowest empty one is often a diffuse state, and the dipole is about the centre of mass.", "tests": "Of 464 species that were searched again with twice the starts, 13 came out over 14 kJ/mol lower with outer waters, which is 2.5 powers of ten in a constant, and 13 as much higher. The largest fall was 25 kJ/mol. Of 925 searches of outer waters on ions that had several, 1 ended over 25 kJ/mol above their middle one, or the lower of two. Such a stray is left out, but wouldn't be noticed in a complex with a ligand, which nearly always has only one. In 189 reactions with no outer waters, ωB97M-V/def2-QZVPPD was 2.9 kJ/mol from the main method on average (4.2% of their free energies' mean size). In 189 reactions with no outer waters, ωB97M-V by Psi4 was 0.9 kJ/mol from the main method on average (1.3% of their free energies' mean size).", "runs": "The runs below include those on rival forms, whose warnings needn't apply to the forms that are used."}, "doubts": ["Some of these results are doubtful; see the notes after them."], "results": [{"model": "with 12 outer waters", "equation": "[Ru(H₂O)₆]²⁺ + C₃H₂O₄²⁻ ⇌ [Ru(C₃H₂O₄)(H₂O)₄] + 2 H₂O", "known_error": "Against 553 binding constants that were measured, or follow from measured constants, ωB97M-V's values with 12 outer waters were 2.5 powers of ten off on average (50% of their mean size), with a mean error of +1.8. The other methods' average misses were: PBE0-D3(BJ) 3.3, r²SCAN-D4 2.9, CCSD(T) 2.5 (on 131). Between like-charged cases that differ only in the ion or the ligand, the 2741 changes were off by 67% of their measured mean size, and 92% of the 1754 of a power of ten or more had the right sign. Within one oxidation state, the 2708 changes were off by 67% of their measured mean size, and 92% of the 1736 of a power of ten or more had the right sign. The check of ωB97M-V, whose marks were 2 powers of ten, 50% and 85%, was missed. For the 172 with a ligand that we class, like this one, as binding by two donors, the mean error was +2.3, with a standard deviation of 1.8. For the 77 with this case's charges, the mean error was +2.1, with a standard deviation of 2.1. For the 6 with this ligand, the mean error was +1.2, with a standard deviation of 2.1. Too few have this ion to give an error for those.", "scatter": "Independent searches of one solute's outer waters scatter by about 6 kJ/mol, which here is a standard deviation of about 1.3 in the value.", "log₁₀ K of binding": {"ωB97M-V": 8.3, "PBE0-D3(BJ)": 9.8, "r²SCAN-D4": 10.5, "CCSD(T)": 10.3}, "agreement": "The 4 methods agree in sign, and span 2.2, or 27% of ωB97M-V's value. They share the structures and the model of the water, whose errors aren't in that spread."}, {"model": "with no outer waters", "equation": "[Ru(H₂O)₆]²⁺ + C₃H₂O₄²⁻ ⇌ [Ru(C₃H₂O₄)(H₂O)₄] + 2 H₂O", "known_error": "Against 553 binding constants that were measured, or follow from measured constants, ωB97M-V's values with no outer waters were 9.3 powers of ten off on average (185% of their mean size), with a mean error of +9.3. The other methods' average misses were: PBE0-D3(BJ) 10.0, r²SCAN-D4 10.1, LC-ωPBE-D3(BJ) 10.4, CCSD(T) 9.1 (on 188). Between like-charged cases that differ only in the ion or the ligand, the 2741 changes were off by 121% of their measured mean size, and 93% of the 1754 of a power of ten or more had the right sign. Within one oxidation state, the 2708 changes were off by 120% of their measured mean size, and 93% of the 1736 of a power of ten or more had the right sign. The check of ωB97M-V, whose marks were 2 powers of ten, 50% and 85%, was missed. For the 172 with a ligand that we class, like this one, as binding by two donors, the mean error was +9.8, with a standard deviation of 4.6. For the 77 with this case's charges, the mean error was +10.2, with a standard deviation of 3.4. For the 6 with this ligand, the mean error was +11.8, with a standard deviation of 3.9. Too few have this ion to give an error for those.", "log₁₀ K of binding": {"ωB97M-V": 15.3, "PBE0-D3(BJ)": 16.4, "r²SCAN-D4": 17.6, "LC-ωPBE-D3(BJ)": 15.9, "CCSD(T)": 17.3}, "agreement": "The 5 methods agree in sign, and span 2.3, or 15% of ωB97M-V's value. They share the structures and the model of the water, whose errors aren't in that spread.", "in_another_continuum": {"ωB97M-V in C-PCM": 21.4}}], "free_energy's_parts_kJ_per_mol": {"ωB97M-V energy in a vacuum": -1572.3, "ωB97M-V SMD solvation": 1493.9, "B3LYP-D4 nuclear motion, with spin and symmetry": -9.0, "total with no outer waters": -87.3, "ωB97M-V change to the model with outer waters": 39.9, "total with 12 outer waters": -47.4}, "species": [{"species": "[Ru(H₂O)₆]²⁺", "spin": "singlet", "spins_tried": ["singlet"], "coordination_number": 6, "shape": "octahedral", "bonds_to_the_centre": [{"donor": "H₂O", "B3LYP-D4_lengths_Å": [2.135, 2.136, 2.136, 2.136, 2.136, 2.136], "ωB97M-V_bond_orders": [0.29, 0.29, 0.29, 0.29, 0.29, 0.29]}], "ωB97M-V_charges_e": {"Ru": 0.95, "H₂O, on average": 0.18}, "most_positive_proton": {"on": "O", "ωB97M-V_charge_e": 0.436, "B3LYP-D4_bond_length_Å": 0.972}, "ωB97M-V_levels_eV": {"highest filled": -8.436, "lowest empty": 0.302}, "ωB97M-V_dipole_D": 0.05, "ωB97M-V_SMD_solvation_energy_kJ_per_mol": -910.0, "CCSD_T1_diagnostic": 0.0131, "B3LYP-D4_zero_point_energy_kJ_per_mol": 397.6, "B3LYP-D4_symmetric_stretch_of_the_bonds_to_the_centre_cm⁻¹": 395, "symmetry_number": 24, "searched": {"relaxations by the learned potential": 264, "constitutions ranked by DFT": 4, "forms that DFT began to relax": 5}, "its_clusters_with_outer_waters": [{"hydrogen_bonds_given_to_the_outer_waters": 12, "hydrogen_bonds_taken_from_them": 4, "ωB97M-V_charge_on_them_e": 0.64, "B3LYP-D4_bonds_to_the_centre_Å": {"H₂O": [2.15, 2.151, 2.154, 2.156, 2.156, 2.159]}, "ωB97M-V_chemical_potential_less_that_with_no_outer_waters_kJ_per_mol": -32.8}, {"hydrogen_bonds_given_to_the_outer_waters": 12, "hydrogen_bonds_taken_from_them": 5, "ωB97M-V_charge_on_them_e": 0.59, "B3LYP-D4_bonds_to_the_centre_Å": {"H₂O": [2.145, 2.152, 2.152, 2.159, 2.161, 2.165]}, "ωB97M-V_chemical_potential_less_that_with_no_outer_waters_kJ_per_mol": -34.3}, {"hydrogen_bonds_given_to_the_outer_waters": 12, "hydrogen_bonds_taken_from_them": 5, "ωB97M-V_charge_on_them_e": 0.61, "B3LYP-D4_bonds_to_the_centre_Å": {"H₂O": [2.147, 2.152, 2.154, 2.155, 2.155, 2.16]}, "ωB97M-V_chemical_potential_less_that_with_no_outer_waters_kJ_per_mol": -34.3}]}, {"species": "C₃H₂O₄²⁻", "spin": "singlet", "ωB97M-V_most_negative_donor's_charge_e": -0.79, "ωB97M-V_levels_eV": {"highest filled": -9.178, "lowest empty": 1.145}, "ωB97M-V_dipole_D": 4.65, "ωB97M-V_SMD_solvation_energy_kJ_per_mol": -908.0, "CCSD_T1_diagnostic": 0.0183, "B3LYP-D4_zero_point_energy_kJ_per_mol": 134.9, "symmetry_number": 1, "searched": {"relaxations by the learned potential": 176, "constitutions ranked by DFT": 1, "forms that DFT began to relax": 2}, "its_clusters_with_outer_waters": [{"hydrogen_bonds_given_to_the_outer_waters": 0, "hydrogen_bonds_taken_from_them": 9, "ωB97M-V_charge_on_them_e": -0.65, "ωB97M-V_chemical_potential_less_that_with_no_outer_waters_kJ_per_mol": -29.5}, {"hydrogen_bonds_given_to_the_outer_waters": 0, "hydrogen_bonds_taken_from_them": 9, "ωB97M-V_charge_on_them_e": -0.65, "ωB97M-V_chemical_potential_less_that_with_no_outer_waters_kJ_per_mol": -34.2}, {"hydrogen_bonds_given_to_the_outer_waters": 0, "hydrogen_bonds_taken_from_them": 9, "ωB97M-V_charge_on_them_e": -0.63, "ωB97M-V_chemical_potential_less_that_with_no_outer_waters_kJ_per_mol": -34.3}]}, {"species": "[Ru(C₃H₂O₄)(H₂O)₄]", "spin": "singlet", "spins_tried": ["singlet"], "coordination_number": 6, "shape": "octahedral", "opposite_each_other": ["H₂O and H₂O", "H₂O and carboxyl O of C₃H₂O₄", "H₂O and carboxyl O of C₃H₂O₄"], "bonds_to_the_centre": [{"donor": "carboxyl O of C₃H₂O₄", "B3LYP-D4_lengths_Å": [2.069, 2.07], "ωB97M-V_bond_orders": [0.37, 0.37]}, {"donor": "H₂O", "B3LYP-D4_lengths_Å": [2.143, 2.15, 2.174, 2.175], "ωB97M-V_bond_orders": [0.28, 0.28, 0.25, 0.25]}], "ωB97M-V_charges_e": {"Ru": 0.9, "C₃H₂O₄": -1.52, "H₂O, on average": 0.16}, "most_positive_proton": {"on": "O", "ωB97M-V_charge_e": 0.433, "B3LYP-D4_bond_length_Å": 0.972}, "ωB97M-V_levels_eV": {"highest filled": -7.689, "lowest empty": 0.554}, "ωB97M-V_dipole_D": 20.24, "ωB97M-V_SMD_solvation_energy_kJ_per_mol": -262.4, "CCSD_T1_diagnostic": 0.0168, "B3LYP-D4_zero_point_energy_kJ_per_mol": 408.7, "symmetry_number": 2, "searched": {"relaxations by the learned potential": 660, "constitutions ranked by DFT": 56, "forms that DFT began to relax": 9}, "other_forms": [{"form": "[Ru(C₃H₂O₄)(H₂O)₅]", "spin": "singlet", "shape": "octahedral", "donors": {"carboxyl O of C₃H₂O₄": 1, "H₂O": 5}, "free_energy_above_it_with_no_outer_waters_kJ_per_mol": {"ωB97M-V": 18.9, "PBE0-D3(BJ)": 17.4, "r²SCAN-D4": 15.8, "LC-ωPBE-D3(BJ)": 22.0}}], "B3LYP-D4_harmonic_wavenumbers_cm⁻¹": "52 61 65 73 85 97 112 117 122 124 146 163 188 211 230 262 309 333 354 356 373 384 449 469 532 544 556 565 580 648 651 656 675 693 742 828 949 967 974 1168 1294 1361 1420 1431 1588 1592 1595 1595 1604 1619 3068 3158 3721 3735 3737 3738 3792 3804 3807 3809", "B3LYP-D4_atoms_Å": "Ru 0.000 0.000 0.000; O 1.172 -1.447 0.903; C 2.237 -1.201 1.575; O 2.990 -2.107 1.988; C 2.568 0.250 1.924; C 2.594 1.263 0.777; O 1.579 1.336 -0.005; O 3.583 2.015 0.660; H 1.787 0.589 2.626; H 3.527 0.282 2.450; O -1.669 -1.394 -0.047; O -1.237 1.483 -1.000; O -0.759 0.727 1.875; O 0.707 -0.775 -1.868; H -1.697 0.978 1.825; H 1.335 -1.505 -1.728; H -1.568 1.199 -1.867; H -1.909 -1.683 -0.943; H -0.753 2.307 -1.176; H -0.303 1.526 2.188; H 1.202 -0.118 -2.387; H -1.473 -2.215 0.435", "forms_compared_with_outer_waters": {"about": "Each is from its own search, and as DFT left it. Their free energies are by ωB97M-V and the learned potential's vibrations, and are unsure by about 10 kJ/mol. ", "forms": [{"form": "[Ru(C₃H₂O₄)(H₂O)₄]", "spin": "singlet", "shape": "octahedral", "donors": {"carboxyl O of C₃H₂O₄": 2, "H₂O": 4}, "free_energy_kJ_per_mol": 0}, {"form": "[Ru(C₃H₂O₄)(H₂O)₅]", "spin": "singlet", "shape": "octahedral", "donors": {"carboxyl O of C₃H₂O₄": 1, "H₂O": 5}, "free_energy_kJ_per_mol": 14}]}, "its_clusters_with_outer_waters": [{"hydrogen_bonds_given_to_the_outer_waters": 8, "hydrogen_bonds_taken_from_them": 8, "ωB97M-V_charge_on_them_e": 0.08, "B3LYP-D4_bonds_to_the_centre_Å": {"carboxyl O of C₃H₂O₄": [2.075, 2.084], "H₂O": [2.144, 2.16, 2.164, 2.185]}, "ωB97M-V_chemical_potential_less_that_with_no_outer_waters_kJ_per_mol": -44.7}], "the_first_cluster's_B3LYP-D4_atoms_Å": "Ru 0.000 0.000 0.000; O 1.120 -1.296 1.187; C 2.065 -0.943 1.974; O 2.812 -1.779 2.532; C 2.260 0.539 2.278; C 2.381 1.476 1.084; O 1.543 1.381 0.131; O 3.281 2.354 1.081; H 1.365 0.867 2.834; H 3.129 0.664 2.932; O -1.611 -1.460 -0.216; O -1.136 1.411 -1.184; O -1.010 0.785 1.721; O 0.983 -0.825 -1.738; H -1.964 0.795 1.496; H 1.698 -1.485 -1.518; H -1.241 1.211 -2.150; H -1.661 -1.729 -1.163; H -0.746 2.317 -1.118; H -0.771 1.748 1.855; H 1.430 -0.077 -2.208; H -1.361 -2.281 0.276; O -2.624 4.590 3.065; H -3.435 4.139 2.782; H -2.755 5.513 2.799; O 2.709 -4.088 1.062; H 1.780 -4.369 1.080; H 2.733 -3.305 1.672; O -0.386 3.358 1.961; H -1.169 3.835 2.317; H -0.315 3.630 1.018; O -1.218 -1.832 -2.912; H -0.300 -1.593 -2.629; H -1.149 -2.662 -3.406; O -0.400 -3.499 1.141; H -0.738 -3.715 2.023; H 0.265 -2.779 1.284; O 2.934 -2.582 -1.234; H 2.845 -3.165 -0.437; H 3.082 -3.186 -1.977; O 5.176 2.600 3.050; H 4.492 2.508 2.343; H 5.724 3.346 2.767; O -0.083 3.893 -0.758; H -0.511 4.675 -1.136; H 0.895 4.061 -0.815; O 2.136 1.502 -2.539; H 1.504 2.070 -3.006; H 1.995 1.701 -1.585; O -3.444 0.646 0.263; H -3.126 -0.273 0.156; H -2.834 1.131 -0.331; O -1.509 0.750 -3.780; H -2.404 0.983 -4.070; H -1.525 -0.226 -3.643; O 2.609 4.314 -0.717; H 3.011 4.086 -1.569; H 2.909 3.600 -0.098"}], "notes_on_the_results": {"doubts": ["[Ru(H₂O)₆]²⁺: In a cluster with outer waters: It has an imaginary wavenumber of 140i cm⁻¹, which was counted as real, so it may not be a minimum."]}, "run_times": ["a search by a learned potential (OrbMol-v2, with a cheap continuum), with single points by B3LYP-D4 in C-PCM water in PySCF, 3 runs (3 to 19 atoms): 18 to 139 s each on 8 vCPUs (AMD EPYC).", "relaxation of the likeliest forms by B3LYP-D4 in C-PCM water, in PySCF, 2 runs (19 to 25 atoms): 277 to 1,165 s each on 8 vCPUs (AMD EPYC).", "a search by a learned potential (OrbMol-v2, with a cheap continuum), with single points and forces by B3LYP-D4 in C-PCM water in PySCF (19 atoms): 185 s on 8 vCPUs (AMD EPYC).", "relaxation of the likeliest forms by B3LYP-D4 in C-PCM water, in PySCF, 2 runs (3 to 9 atoms): 17 to 71 s each on 4 vCPUs (AMD EPYC).", "vibrations by B3LYP-D4 in C-PCM water, in PySCF, 2 runs (3 to 9 atoms): 5 to 139 s each on 4 vCPUs (AMD EPYC).", "def2-TZVPD single points in PySCF, in four functionals in SMD water, and in ωB97M-V also in C-PCM and a vacuum, 10 runs (3 to 25 atoms): 11 to 1,258 s each on 4 vCPUs (AMD EPYC, Intel Xeon).", "vibrations by B3LYP-D4 in C-PCM water, in PySCF, 3 runs (19 to 25 atoms): 309 to 950 s each on 16 vCPUs (AMD EPYC, Intel Xeon).", "a search of outer waters by a learned potential (OrbMol-v2, with a cheap continuum), 8 runs (45 to 61 atoms): 874 to 1,348 s each on 32 vCPUs (AMD EPYC).", "relaxation with outer waters by B3LYP-D4 in C-PCM water, in PySCF, 7 runs (45 to 58 atoms): 614 to 1,092 s each on 16 vCPUs (AMD EPYC, Intel Xeon).", "vibrations with outer waters by B3LYP-D4 in C-PCM water, in PySCF, 12 runs (45 to 58 atoms): 1,426 to 2,298 s each on 32 vCPUs (AMD EPYC, Intel Xeon).", "def2-TZVPD single points in PySCF, in three functionals in SMD water, 6 runs (45 to 55 atoms): 601 to 1,195 s each on 16 vCPUs (AMD EPYC, Intel Xeon).", "a search by a learned potential (OrbMol-v2, with a cheap continuum), with single points by B3LYP-D4 in C-PCM water in PySCF (25 atoms): 330 s on 16 vCPUs (Intel Xeon).", "a search by a learned potential (OrbMol-v2, with a cheap continuum), with single points and forces by B3LYP-D4 in C-PCM water in PySCF, 2 runs (25 atoms): 556 to 587 s each on 16 vCPUs (AMD EPYC).", "def2-TZVPD single points in PySCF, in three functionals in SMD water, 2 runs (58 to 61 atoms): 1,188 to 1,461 s each on 32 vCPUs (AMD EPYC).", "relaxation with outer waters by B3LYP-D4 in C-PCM water, in PySCF (61 atoms): 740 s on 32 vCPUs (AMD EPYC)."]}